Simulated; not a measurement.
{"material": "HfS₃ on Bi₂Te₂S", "family": "stacked monolayers of unlike semiconductors", "design": {"first": "Bi2Te2S", "second": "HfS3"}, "what": "The band offsets of one monolayer on another. The barrier for an electron is the second sheet's conduction edge less the first's, and for a hole the first's valence edge less the second's. Where a sheet's two faces are of different elements, the one named last faces the other sheet. A polar sheet's free structure may be given either way up. No sheet's stability was tested. Structures are Cartesian, in Å.", "method": "The programs are VASP 6.6.1 (our patched build r9) and our DFT code, both without spin polarisation. Each free sheet is relaxed in r²SCAN+rVV10 in VASP, within its structure type, after a rough relaxation in PBEsol. Its band edges against the vacuum are from HSE06 in VASP, plus a shift by spin–orbit coupling. Its r²SCAN edges, which are given for comparison, are also VASP's, without the coupling. For Bi₂Te₂S, the spin–orbit shift is the difference between HSE06's bands with and without the coupling, in our DFT code. That sheet's bands are then interpolated onto a finer k-mesh, with the help of r²SCAN's bands with the coupling, also from our DFT code. For HfS₃, the spin–orbit shift is from r²SCAN in VASP. A slightly strained common cell gives the spacing, the binding and the dipole that joining makes, which is added to the offsets. The stack is relaxed in r²SCAN+rVV10 in VASP, with no dipole correction, and then in our DFT code, with a dipole correction, to forces of 0.03 eV/Å. Its binding and dipole are from single points in r²SCAN+rVV10 in our DFT code, with a dipole correction and without spin–orbit coupling. The common cell stands for a twisted or incommensurate stack, on which the spacing and binding depend. The sheets' mixing of states and screening of each other are left out, as are excitons, and an alloy is one ordered cell. The check against measurements used only VASP, with spin–orbit shifts from r²SCAN, so the steps in our DFT code are untested against measurement.", "check_against_measurements": {"summary": "No barrier for electrons was scored against a measurement in this family. Five between dichalcogenides of Mo, W or Pt were missed by 0.07 eV on average (Baranowski 2017, Li 2021, Catanzaro 2023, Zhao 2024, Zhang 2025). The one that was found for another sheet, from MoS₂ into BN, is converted from two measurements for holes that disagree (Xing 2020, Huberich 2026), and the calculation is 1.3 eV under their mean. The barrier for holes failed its check, mostly through doubtful measurements that it missed by up to 2.8 eV, as from WSe₂ into SnS₂ (Zribi 2019). It was 0.4 to 0.5 eV too small into BN from three dichalcogenides (Ulstrup 2019, Sushko 2020, Magorrian 2022), and 0.4 too large from MoSe₂ into PbI₂ (Xiao 2020). From WS₂ into GaS it is 0.97 eV, against 0.58 for stoichiometric GaS and 0.92 for a sulphur-poor film (Lu 2021). The least change below is a guess from those misses. No binding energy was checked.", "properties": {"barrier for electrons": {"bar": "unchecked", "least_change_taken_as_resolved": "0.6 eV"}}, "failed": {"barrier for holes": "an error in a change of 1.12 eV, against a bar of 0.35 and 1.07 for predicting no change, mostly through three doubtful measurements among nine"}}, "caution": "Some of these results are doubtful; see the notes after them.", "first": {"name": "Bi2Te2S", "formula": "Bi2Te2S", "structure_type": "five planes, like Bi₂Te₃", "edges_against_the_facing_vacuum_eV": {"r2SCAN": {"valence": -5.664, "conduction": -4.424}, "HSE06": {"valence": -5.842, "conduction": -4.404}, "HSE06_with_spin_orbit_shift": {"valence": -5.607, "conduction": -5.032}}, "edges_in_this_cell's_zone": ["0.12 Å⁻¹ from Γ", "Γ"], "gap_eV": 0.576, "least_direct_gap_eV": 0.724, "vacuum_rise_from_far_to_facing_side_eV": 0.0, "before_relaxing": {"symbols": ["Te", "Bi", "S", "Bi", "Te"], "cell": [[4.5, 0.0, 0.0], [-2.25, 3.897114, 0.0], [0.0, 0.0, 18.231097]], "positions": [[0.0, 0.0, 7.0], [0.0, 2.598076, 8.5], [2.25, 1.299038, 9.115549], [0.0, 0.0, 9.731097], [0.0, 2.598076, 11.231097]]}, "relaxed": {"symbols": ["Te", "Bi", "S", "Bi", "Te"], "cell": [[4.242655, 0.0, 0.0], [-2.121328, 3.674247, 0.0], [0.0, 0.0, 21.050007]], "positions": [[0.0, 0.0, 7.0], [0.0, 2.449498, 8.779352], [2.121328, 1.224749, 10.525004], [-0.0, 0.0, 12.270655], [0.0, 2.449498, 14.050007]]}}, "second": {"name": "HfS3", "formula": "HfS3", "structure_type": "chains of trigonal prisms, like ZrSe₃", "edges_against_the_facing_vacuum_eV": {"r2SCAN": {"valence": -6.212, "conduction": -4.74}, "HSE06": {"valence": -6.55, "conduction": -4.603}, "HSE06_with_spin_orbit_shift": {"valence": -6.542, "conduction": -4.604}}, "edges_in_this_cell's_zone": ["0.25 Å⁻¹ from Γ", "Γ"], "gap_eV": 1.937, "least_direct_gap_eV": 1.941, "vacuum_rise_from_far_to_facing_side_eV": 0.0, "before_relaxing": {"symbols": ["Hf", "Hf", "S", "S", "S", "S", "S", "S"], "cell": [[3.627681, 0.0, 0.0], [0.0, 5.182528, 0.0], [0.0, 0.0, 19.890601]], "positions": [[2.720761, 0.718521, 11.319666], [0.90692, 3.279243, 8.570935], [0.90692, 4.841576, 12.849191], [0.90692, 0.702165, 9.474437], [2.720761, 3.295599, 10.416165], [0.90692, 1.742153, 12.890601], [2.720761, 2.255611, 7.0], [2.720761, 4.338716, 7.041411]]}, "relaxed": {"symbols": ["Hf", "Hf", "S", "S", "S", "S", "S", "S"], "cell": [[3.589597, 0.0, 0.0], [0.0, 5.108571, 0.0], [0.0, 0.0, 19.871308]], "positions": [[2.692198, 0.693097, 11.312253], [0.897399, 3.247617, 8.559054], [0.897399, 4.76112, 12.862485], [0.897399, 0.693672, 9.459936], [2.692198, 3.247043, 10.411372], [0.897399, 1.72512, 12.871308], [2.692198, 2.215595, 7.0], [2.692198, 4.288166, 7.008822]]}}, "alignment": "type I, with both carriers lowest in Bi₂Te₂S", "barriers_from_first_into_second_eV": {"electron": 0.388, "hole": 0.974}, "stack": {"principal_strains": [[0.0075, -0.0255], [0.0277, -0.0074]], "spacing_A": 3.499, "rigid_binding_meV_per_A2": 14.93, "rise_of_second_sheet_by_the_dipole_eV": -0.039, "before_relaxing": {"symbols": ["Te", "Bi", "S", "Bi", "Te", "Te", "Bi", "S", "Bi", "Te", "Te", "Bi", "S", "Bi", "Te", "Te", "Bi", "S", "Bi", "Te", "Te", "Bi", "S", "Bi", "Te", "Te", "Bi", "S", "Bi", "Te", "Te", "Bi", "S", "Bi", "Te", "Te", "Bi", "S", "Bi", "Te", "Te", "Bi", "S", "Bi", "Te", "Te", "Bi", "S", "Bi", "Te", "Te", "Bi", "S", "Bi", "Te", "Hf", "Hf", "S", "S", "S", "S", "S", "S", "Hf", "Hf", "S", "S", "S", "S", "S", "S", "Hf", "Hf", "S", "S", "S", "S", "S", "S", "Hf", "Hf", "S", "S", "S", "S", "S", "S", "Hf", "Hf", "S", "S", "S", "S", "S", "S", "Hf", "Hf", "S", "S", "S", "S", "S", "S", "Hf", "Hf", "S", "S", "S", "S", "S", "S", "Hf", "Hf", "S", "S", "S", "S", "S", "S", "Hf", "Hf", "S", "S", "S", "S", "S", "S"], "cell": [[10.999266, 0.0, 0.0], [0.40912, 15.305952, 0.0], [0.0, 0.0, 30.413315]], "positions": [[8.334201, 12.523051, 7.0], [7.60559, 10.203968, 8.779352], [5.988625, 12.059235, 10.525004], [8.334201, 12.523051, 12.270655], [7.60559, 10.203968, 14.050007], [9.222556, 8.348701, 7.0], [8.493945, 6.029617, 8.779352], [6.87698, 7.884884, 10.525004], [9.222556, 8.348701, 12.270655], [8.493945, 6.029617, 14.050007], [10.110911, 4.17435, 7.0], [9.3823, 1.855267, 8.779352], [7.765335, 3.710534, 10.525004], [10.110911, 4.17435, 12.270655], [9.3823, 1.855267, 14.050007], [4.37166, 13.914502, 7.0], [3.64305, 11.595418, 8.779352], [2.026085, 13.450685, 10.525004], [4.37166, 13.914502, 12.270655], [3.64305, 11.595418, 14.050007], [5.260015, 9.740151, 7.0], [4.531405, 7.421068, 8.779352], [2.91444, 9.276335, 10.525004], [5.260015, 9.740151, 12.270655], [4.531405, 7.421068, 14.050007], [6.148371, 5.565801, 7.0], [5.41976, 3.246717, 8.779352], [3.802795, 5.101984, 10.525004], [6.148371, 5.565801, 12.270655], [5.41976, 3.246717, 14.050007], [7.036726, 1.39145, 7.0], [6.717235, 14.378318, 8.779352], [4.69115, 0.927634, 10.525004], [7.036726, 1.39145, 12.270655], [6.717235, 14.378318, 14.050007], [1.297475, 11.131601, 7.0], [0.568865, 8.812518, 8.779352], [9.951165, 10.667785, 10.525004], [1.297475, 11.131601, 12.270655], [0.568865, 8.812518, 14.050007], [2.18583, 6.957251, 7.0], [1.45722, 4.638167, 8.779352], [10.83952, 6.493434, 10.525004], [2.18583, 6.957251, 12.270655], [1.45722, 4.638167, 14.050007], [3.074185, 2.7829, 7.0], [2.345575, 0.463817, 8.779352], [0.728609, 2.319084, 10.525004], [3.074185, 2.7829, 12.270655], [2.345575, 0.463817, 14.050007], [0.0, 0.0, 7.0], [10.679776, 12.986868, 8.779352], [9.06281, 14.842135, 10.525004], [0.0, 0.0, 12.270655], [10.679776, 12.986868, 14.050007], [3.078319, 0.862203, 19.101062], [1.3133, 3.413429, 21.854261], [1.353703, 4.924981, 17.55083], [1.245123, 0.862778, 20.953379], [3.146497, 3.412856, 20.001943], [1.272657, 1.892896, 17.542007], [3.118962, 2.382738, 23.413315], [3.174289, 4.452637, 23.404493], [3.214692, 5.964187, 19.101062], [1.449674, 8.515413, 21.854261], [1.490077, 10.026965, 17.55083], [1.381496, 5.964761, 20.953379], [3.28287, 8.51484, 20.001943], [1.409031, 6.994879, 17.542007], [3.255335, 7.484722, 23.413315], [3.310663, 9.554621, 23.404493], [3.351066, 11.066171, 19.101062], [1.586047, 13.617397, 21.854261], [1.62645, 15.128949, 17.55083], [1.51787, 11.066745, 20.953379], [3.419243, 13.616824, 20.001943], [1.545404, 12.096863, 17.542007], [3.391709, 12.586706, 23.413315], [3.447036, 14.656605, 23.404493], [6.744741, 0.862203, 19.101062], [4.979722, 3.413429, 21.854261], [5.020125, 4.924981, 17.55083], [4.911545, 0.862778, 20.953379], [6.812919, 3.412856, 20.001943], [4.939079, 1.892896, 17.542007], [6.785384, 2.382738, 23.413315], [6.840711, 4.452637, 23.404493], [6.881114, 5.964187, 19.101062], [5.116096, 8.515413, 21.854261], [5.156499, 10.026965, 17.55083], [5.047918, 5.964761, 20.953379], [6.949292, 8.51484, 20.001943], [5.075453, 6.994879, 17.542007], [6.921757, 7.484722, 23.413315], [6.977085, 9.554621, 23.404493], [7.017488, 11.066171, 19.101062], [5.252469, 13.617397, 21.854261], [5.292872, 15.128949, 17.55083], [5.184291, 11.066745, 20.953379], [7.085665, 13.616824, 20.001943], [5.211826, 12.096863, 17.542007], [7.058131, 12.586706, 23.413315], [7.113458, 14.656605, 23.404493], [10.411163, 0.862203, 19.101062], [8.646144, 3.413429, 21.854261], [8.686547, 4.924981, 17.55083], [8.577967, 0.862778, 20.953379], [10.47934, 3.412856, 20.001943], [8.605501, 1.892896, 17.542007], [10.451806, 2.382738, 23.413315], [10.507133, 4.452637, 23.404493], [10.547536, 5.964187, 19.101062], [8.782518, 8.515413, 21.854261], [8.822921, 10.026965, 17.55083], [8.71434, 5.964761, 20.953379], [10.615714, 8.51484, 20.001943], [8.741875, 6.994879, 17.542007], [10.588179, 7.484722, 23.413315], [10.643507, 9.554621, 23.404493], [10.68391, 11.066171, 19.101062], [8.918891, 13.617397, 21.854261], [8.959294, 15.128949, 17.55083], [8.850713, 11.066745, 20.953379], [10.752087, 13.616824, 20.001943], [8.878248, 12.096863, 17.542007], [10.724553, 12.586706, 23.413315], [10.77988, 14.656605, 23.404493]]}, "relaxed": {"symbols": ["Te", "Bi", "S", "Bi", "Te", "Te", "Bi", "S", "Bi", "Te", "Te", "Bi", "S", "Bi", "Te", "Te", "Bi", "S", "Bi", "Te", "Te", "Bi", "S", "Bi", "Te", "Te", "Bi", "S", "Bi", "Te", "Te", "Bi", "S", "Bi", "Te", "Te", "Bi", "S", "Bi", "Te", "Te", "Bi", "S", "Bi", "Te", "Te", "Bi", "S", "Bi", "Te", "Te", "Bi", "S", "Bi", "Te", "Hf", "Hf", "S", "S", "S", "S", "S", "S", "Hf", "Hf", "S", "S", "S", "S", "S", "S", "Hf", "Hf", "S", "S", "S", "S", "S", "S", "Hf", "Hf", "S", "S", "S", "S", "S", "S", "Hf", "Hf", "S", "S", "S", "S", "S", "S", "Hf", "Hf", "S", "S", "S", "S", "S", "S", "Hf", "Hf", "S", "S", "S", "S", "S", "S", "Hf", "Hf", "S", "S", "S", "S", "S", "S", "Hf", "Hf", "S", "S", "S", "S", "S", "S"], "cell": [[10.999266, 0.0, 0.0], [0.40912, 15.305952, 0.0], [0.0, 0.0, 30.47534]], "positions": [[8.291861, 12.539853, 7.031421], [7.583911, 10.211233, 8.821975], [5.995011, 12.062296, 10.58801], [8.358092, 12.524071, 12.365919], [7.636057, 10.186336, 14.139041], [9.165584, 8.364525, 7.023044], [8.469273, 6.036289, 8.810792], [6.864331, 7.893952, 10.570655], [9.231107, 8.351852, 12.331561], [8.538652, 6.013467, 14.097009], [10.05248, 4.183308, 7.024564], [9.365806, 1.853451, 8.821944], [7.763389, 3.69916, 10.577366], [10.132158, 4.167564, 12.314595], [9.457719, 1.851843, 14.130295], [4.331256, 13.926512, 7.033365], [3.624785, 11.599088, 8.827926], [2.040417, 13.444292, 10.593875], [4.401239, 13.909112, 12.365569], [3.684333, 11.575385, 14.155267], [5.208812, 9.759674, 7.024764], [4.504695, 7.429784, 8.811842], [2.901445, 9.289928, 10.577141], [5.266136, 9.743259, 12.337855], [4.567008, 7.40583, 14.114419], [6.086628, 5.576303, 7.022662], [5.399823, 3.248817, 8.814861], [3.792214, 5.106405, 10.569859], [6.156489, 5.559385, 12.315722], [5.486492, 3.244159, 14.128856], [6.988466, 1.39965, 7.031378], [6.703453, 14.377408, 8.828131], [4.703153, 0.916346, 10.592723], [7.06367, 1.382461, 12.353216], [6.779832, 14.363551, 14.167335], [1.250709, 11.150384, 7.027878], [0.544143, 8.823459, 8.816395], [9.948957, 10.679591, 10.582426], [1.306115, 11.130161, 12.366483], [0.597404, 8.78887, 14.139892], [2.125367, 6.973283, 7.021781], [1.434113, 4.642408, 8.810649], [10.825011, 6.499651, 10.568931], [2.191425, 6.957258, 12.32541], [1.510726, 4.624892, 14.109709], [3.019786, 2.788534, 7.027652], [2.332155, 0.461445, 8.826918], [0.739701, 2.307274, 10.581804], [3.105621, 2.774478, 12.33328], [2.419523, 0.461149, 14.145261], [10.956458, 0.009102, 7.032509], [10.665202, 12.989607, 8.82969], [9.080172, 14.839627, 10.593567], [11.030081, -0.007972, 12.352383], [10.730152, 12.982588, 14.169886], [3.062353, 0.864564, 19.16554], [1.309772, 3.413276, 21.92935], [1.381339, 4.889075, 17.715876], [1.234258, 0.864967, 21.003311], [3.145377, 3.41206, 20.094533], [1.228745, 1.88578, 17.596565], [3.140892, 2.369512, 23.465568], [3.142155, 4.449124, 23.467066], [3.218829, 5.966081, 19.187628], [1.455181, 8.521053, 21.928284], [1.536929, 10.010332, 17.649084], [1.383826, 5.971261, 21.023316], [3.286288, 8.517723, 20.089178], [1.393574, 6.964205, 17.594884], [3.290398, 7.481673, 23.461712], [3.289659, 9.561142, 23.461547], [3.362999, 11.067724, 19.159849], [1.584073, 13.617444, 21.911531], [1.63374, 15.113039, 17.654616], [1.52626, 11.070184, 20.999071], [3.41772, 13.617345, 20.074348], [1.529794, 12.089134, 17.602089], [3.419549, 12.576672, 23.446546], [3.415746, 14.655459, 23.445997], [6.729267, 0.8552, 19.167645], [4.976158, 3.40891, 21.932709], [5.040554, 4.953925, 17.608694], [4.90054, 0.85875, 21.004366], [6.805026, 3.40976, 20.092033], [4.896567, 1.913752, 17.649302], [6.810702, 2.366714, 23.463384], [6.810107, 4.446371, 23.468719], [6.886998, 5.956618, 19.184777], [5.121694, 8.516838, 21.924904], [5.192923, 10.037764, 17.596303], [5.051872, 5.959153, 21.022818], [6.956329, 8.514434, 20.088635], [5.065215, 7.030034, 17.702755], [6.957472, 7.479736, 23.458197], [6.954025, 9.559006, 23.460677], [7.028267, 11.059029, 19.158484], [5.251566, 13.61484, 21.911388], [5.292853, 15.141087, 17.614944], [5.192513, 11.063974, 20.997302], [7.086072, 13.613841, 20.071866], [5.20249, 12.116752, 17.639021], [7.085764, 12.574449, 23.446922], [7.080916, 14.653433, 23.448708], [10.39646, 0.86706, 19.164972], [8.641777, 3.409238, 21.928768], [8.726892, 4.929217, 17.640426], [8.567593, 0.85711, 21.004222], [10.474514, 3.413054, 20.093447], [8.544642, 1.922715, 17.666703], [10.476152, 2.370165, 23.463709], [10.473884, 4.449552, 23.464566], [10.551303, 5.969051, 19.18419], [8.789061, 8.519234, 21.924309], [8.882654, 10.019148, 17.635249], [8.71769, 5.963273, 21.021519], [10.625796, 8.517784, 20.086551], [8.713191, 7.007749, 17.657214], [10.621958, 7.483078, 23.462619], [10.618831, 9.562603, 23.460404], [10.695333, 11.070479, 19.161853], [8.917369, 13.615211, 21.91399], [8.982035, 15.150835, 17.598048], [8.857968, 11.067827, 20.998493], [10.747898, 13.618779, 20.071986], [8.84711, 12.098041, 17.614322], [10.753957, 12.577251, 23.448404], [10.748261, 14.656244, 23.447198]]}}, "notes_on_the_results": {"warnings": ["One barrier is too near zero for this method to settle the type of alignment."]}, "run_times": ["HSE06 bands of a free sheet in our DFT code, on 12×12 k-points (5 atoms): 15 s on 16 vCPUs (AMD EPYC).", "HSE06 bands of a free sheet with spin–orbit coupling in our DFT code, on 12×12 k-points (5 atoms): 1,096 s on 16 vCPUs (Intel Xeon).", "r²SCAN bands of a free sheet with spin–orbit coupling in our DFT code, on 24×24 k-points (5 atoms): 25 s on 16 vCPUs (Intel Xeon).", "relaxation in r²SCAN+rVV10, in our DFT code (127 atoms): 82 s on 16 vCPUs (AMD EPYC).", "single point in r²SCAN+rVV10, in our DFT code, 3 runs (55 to 127 atoms): 31 to 130 s each on 16 vCPUs (AMD EPYC)."]}